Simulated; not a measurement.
{"formula": "In3AlAs4", "space_group": "P-43m", "property": "a dopant's or impurity's charge states, levels and formation energy", "of": {"defect": "Sc on In's site"}, "series": ["Guests on In's site in In3AlAs4 (P-43m)", "Sc on In's site in different crystals"], "results": {"r²SCAN+rVV10": {"method": {"name": "r²SCAN+rVV10 supercell at one k-point, searched from several starting structures in PBEsol, corrected for its size, and set against HSE06's band edges, with the energies of the states that are stable or nearly so from a larger supercell of 96 atoms at four k-points", "program": "VASP 6.6.1 for the supercells and the alignment of the band edges, and our DFT code for the host's permittivities, gap in HSE06 and competing phases, with our own scripts for the search, the relaxations and the size correction", "known_error": "As it's run here, against 16 measured levels of s and p elements on a site (12 in Si or Ge), this method was 0.09 eV off on average, or 7% of the gap (34% at worst), where guessing mid-gap is 31% off. That passed our mark. It gave no value for 2 more. The tests of the method as it's run here weren't blind: the calculation, and our rules for which values count, were refined after results on those cases had been seen, though nothing was fitted to them. Formation energies were checked only for 8 interstitial 3d metals in Si, and were 0.43 eV (16%) from measured ones on average, and mostly too low.", "formation_energies": "They are VASP's, all lowered by 0.02 eV, which is our DFT code's difference from it on single points at a charge of 0, each with its own elements. That is because VASP's PAW files here are lighter."}, "values": {"host_band_gap_in_HSE06_eV": 1.04, "stable_charges": [0], "transition_levels": [], "formation_energy_with_fermi_level_at_valence_band_top_eV": {"0": 1.31}, "formation_energy_with_fermi_level_in_mid_gap_eV": 1.31, "growth_for_these_energies": {"favours_the_defect": "most", "chemical_potentials_from_elements_at_0_K_eV": {"Sc": -2.51, "In": 0.0}, "in_equilibrium_with": ["the phases into which the crystal would decompose, in its place", "solid InAs from the Materials Project", "solid ScAs from the Materials Project"]}}, "bader_charges": {"method": "Bader's partition of r²SCAN+rVV10's density in our DFT code, on VASP's structures and spins, in units of e. They are usually much smaller than formal charges.", "by_the_cell's_charge": {"0": {"guest": 1.69, "atom_that_it_replaces": 0.84, "nearest_neighbours": [{"element": "As", "count": 4, "mean_charge": -1.37, "in_the_perfect_crystal": -1.15}]}}}, "second_code": {"method": "Our DFT code repeated the stable states in r²SCAN+rVV10 as single points on VASP's structures and spins, with its own PAW files and its own energies of the elements. It then searched each for a lower electronic state, with the spin free and the atoms held. The structures, the band edges, any change in a larger supercell and any hydrogen-like estimate are taken from the first calculation, so those aren't checked.", "formation_energy_from_the_elements_in_mid_gap": {"VASP_eV": -1.18, "dft_eV": -1.2, "difference_as_percent": -1.7}, "search_by_charge": {"0": "It found no state more than 0.05 eV lower."}}}, "HSE06": {"method": {"name": "HSE06 supercell at one k-point, with the atoms relaxed from where r²SCAN+rVV10 left them after a search in PBEsol, and corrected for its size, with r²SCAN+rVV10's changes of energy in a larger supercell of 96 atoms at four k-points", "program": "Our DFT code, after the semilocal runs in VASP 6.6.1, with our own scripts for the search, the relaxations and the size correction", "known_error": "As it's run here, against 18 measured levels of s and p elements on a site (13 in Si or Ge), this method was 0.08 eV off on average, or 9% of the gap (36% at worst), and mostly too high, where guessing mid-gap is 32% off. That passed our mark. The tests of the method as it's run here weren't blind: the calculation, and our rules for which values count, were refined after results on those cases had been seen, though nothing was fitted to them."}, "values": {"host_band_gap_eV": 1.04, "stable_charges": [0], "transition_levels": []}}, "DD-RSH-CAM": {"method": {"name": "DD-RSH-CAM supercell at one k-point, with the atoms relaxed from where r²SCAN+rVV10 left them after a search in PBEsol, and corrected for its size, with r²SCAN+rVV10's changes of energy in a larger supercell of 96 atoms at four k-points", "program": "Our DFT code, after the semilocal runs in VASP 6.6.1, with our own scripts for the search, the relaxations and the size correction", "known_error": "As it's run here, against 16 measured levels of s and p elements on a site (13 in Si or Ge), this method was 0.10 eV off on average, or 10% of the gap (42% at worst), and mostly too high, where guessing mid-gap is 31% off. That passed our mark. It gave no value for 2 more. The tests of the method as it's run here weren't blind: the calculation, and our rules for which values count, were refined after results on those cases had been seen, though nothing was fitted to them."}, "values": {"host_band_gap_eV": 1.15, "stable_charges": [0], "transition_levels": []}}}, "agreement": "The functionals r²SCAN+rVV10, HSE06 and DD-RSH-CAM agree that this defect stays neutral, with no donor or acceptor level. These results aren't independent: the hybrids start from r²SCAN+rVV10's structures and spins, or from each other's, and try no other charge, and r²SCAN+rVV10 takes HSE06's band edges.", "formation_energy_from_the_elements_in_mid_gap": {"about": "The guest comes from its element at 0 K, and any atom that it replaces returns to its own, so no compound limits their chemical potentials. The Fermi level is in the middle of HSE06's gap, and each method has its own lowest charge there. The elements have r²SCAN's structures and magnetic orders in each method, but for weak moments and moves worth under 0.05 eV, and any change that r²SCAN found in a larger supercell is added in each. Unless it's noted otherwise, the r²SCAN and rev-vdW-DF2 values are VASP's, shifted by our DFT code's difference from it on single points in r²SCAN. The HSE06 value comes from the same code and supercells as its levels, with no dispersion forces. The rev-vdW-DF2 value comes from single points in VASP on r²SCAN's structures and spins, at each charge within 0.5 eV of the lowest in r²SCAN. HSE06's and rev-vdW-DF2's formation energies haven't been checked against measurements. HSE06's value rests on elemental Sc, and a hybrid is poorly suited to a metal with partly filled d bands.", "r²SCAN+rVV10": {"program": "VASP, shifted towards our DFT code", "charge": 0, "energy_eV": -1.2}, "HSE06": {"program": "our DFT code", "charge": 0, "energy_eV": -1.25, "by_charge_with_fermi_level_at_valence_band_top_eV": {"0": -1.25}}, "rev-vdW-DF2": {"program": "VASP, shifted towards our DFT code", "charge": 0, "energy_eV": -1.14}, "agreement": {"on_the_sign": "they agree", "spread_eV": 0.11, "spread_as_percent_of_the_mean_size": 9}}, "explaining_quantities": {"about": "These are for the first supercell, and the charges that came out stable, except those whose energy is only an estimate. Each functional relaxes from the last one's structure, and stops once it's predicted to gain under 8 meV more (16 in r²SCAN, after its first step), so distances may be a few hundredths of an Å off its own minimum, or still the last one's. One k-point can split bonds that should be equal, by as much as 6% for a soft centre in a narrow gap, and so a splitting of that size doesn't show a real distortion. A guest's move off its site may be false too. Orbitals are Kohn–Sham ones at the supercell's one k-point, which misses the band edges, and count from that functional's own valence-band top with no correction for the cell's charge, so they aren't transition levels. The nearest atoms needn't all be bonded.", "host_band_edges_on_r²SCAN+rVV10's_structure_with_the_mean_potentials_aligned": {"r²SCAN+rVV10": {"valence_band_top_eV": 0.0, "conduction_band_bottom_eV": 0.74}, "HSE06": {"valence_band_top_eV": -0.17, "conduction_band_bottom_eV": 0.87}}, "host_static_permittivity_in_r²SCAN_principal_values": [13.6, 13.6, 13.6], "r²SCAN+rVV10": {"moments_and_shares": "within VASP's atomic spheres", "nearest_atoms_of_the_replaced_atom_Å": {"As": [2.62, 2.62, 2.62, 2.63]}, "by_charge": {"0": {"nearest_atoms_Å": {"As": [2.62, 2.62, 2.62, 2.62]}, "guest_off_its_site_Å": 0.01, "largest_move_of_a_host_atom_Å": 0.04, "the_cell's_moment_μB": 0, "highest_filled_orbital": {"eV": -0.49, "percent_on_the_guest": 2}, "lowest_empty_orbital": {"eV": 1.9, "percent_on_the_guest": 59}}}}, "HSE06": {"moments_and_shares": "Hirshfeld's and Voronoi's, in our DFT code", "nearest_atoms_of_the_replaced_atom_Å": {"As": [2.62, 2.62, 2.62, 2.63]}, "by_charge": {"0": {"no_atom_moved_in_this_functional": true, "nearest_atoms_Å": {"As": [2.62, 2.62, 2.62, 2.62]}, "guest_off_its_site_Å": 0.01, "largest_move_of_a_host_atom_Å": 0.04, "the_cell's_moment_μB": 0, "highest_filled_orbital": {"eV": -0.54, "percent_on_the_guest": 1}, "lowest_empty_orbital": {"eV": 2.32, "percent_on_the_guest": 22}}}}, "DD-RSH-CAM": {"moments_and_shares": "Hirshfeld's and Voronoi's, in our DFT code", "nearest_atoms_of_the_replaced_atom_Å": {"As": [2.62, 2.62, 2.62, 2.63]}, "by_charge": {"0": {"no_atom_moved_in_this_functional": true, "nearest_atoms_Å": {"As": [2.62, 2.62, 2.62, 2.62]}, "guest_off_its_site_Å": 0.01, "largest_move_of_a_host_atom_Å": 0.04, "the_cell's_moment_μB": 0, "highest_filled_orbital": {"eV": -0.52, "percent_on_the_guest": 1}, "lowest_empty_orbital": {"eV": 2.38, "percent_on_the_guest": 15}}}}}, "structure": {"host": {"relaxed_in": "r²SCAN+rVV10", "relaxed_by": "our DFT code", "cell": {"a": 5.973}, "sites": [["In", "3c", 0, 0.5, 0.5], ["Al", "1a", 0, 0, 0], ["As", "4e", 0.2392, 0.2392, 0.2392]], "starting_structure": "an ordered model of a disordered alloy, made by putting other elements into a structure from the Materials Project or the Crystallography Open Database and relaxing it with the learned potential PET-OMat"}, "defect_in_r²SCAN+rVV10": {"supercell_vectors_Å": [[-5.973, -5.973, 5.973], [-5.973, 5.973, 5.973], [-5.973, 0.0, -11.945]], "the_16_nearest_atoms_from_the_guest_by_charge_Å": {"0": [["As", -1.4, -1.58, 1.56], ["As", -1.39, 1.56, -1.59], ["As", 1.4, -1.57, -1.57], ["As", 1.4, 1.56, 1.57], ["In", -2.97, 2.97, -0.02], ["In", -2.97, -0.02, 2.98], ["In", 2.98, 2.97, 0.0], ["In", 2.98, 0.0, 2.98], ["In", -2.97, -3.0, 0.0], ["In", 2.97, -3.0, -0.01], ["In", 2.98, -0.02, -3.0], ["In", -2.97, 0.0, -3.0], ["Al", 0.01, 3.0, 3.0], ["Al", 0.0, 3.0, -3.02], ["Al", -0.01, -3.01, 3.0], ["Al", 0.01, -3.01, -3.02]]}}}, "notes": {"on all the methods": ["Charges from +2 to −4 were calculated, in a supercell of 48 atoms whose images lie 10.3 Å apart. There, at one mean-value k-point, away from Γ, VASP relaxed 36 defect structures with PBEsol, and then, with r²SCAN+rVV10, the best at each charge that the defect held. A relaxation stops, often at its first step in the second functional, once it is predicted to gain under 4 meV more in the first or 8 meV in the second (16 after its first step), and that gain is counted. One that runs out of steps may have up to 50 meV left. The size correction (after Kumagai and Oba) uses a static permittivity of 13.6. Of the structures in PBEsol, 4 began from random distortions, at a charge of 0. Where PBEsol left other forms near the best there, the lowest few were relaxed in r²SCAN+rVV10 too. Last, two in PBEsol began from the best structure of a nearby charge. That stage found no clearly lower state that is counted.", "At a charge of 0, it has 4 As at 2.62 Å, where In had 4 As at 2.63 Å.", "An electron that might trap itself beside it wasn't sought.", "Only the nearest neighbours are listed, so longer bonds may be left out.", "Every value leaves out spin–orbit coupling, which in r²SCAN+rVV10 narrows the host's gap by 0.10 eV (14%).", "The host was relaxed with its symmetry kept. On a coarser k-mesh that both codes took, VASP's gap with the supercell's PAW files differs from our DFT code's in HSE06 by −0.013 eV (−1.3%), and in DD-RSH-CAM by −0.074 eV (−6.4%). The conduction-band bottom is set by our DFT code's gap, so depths below it from VASP's cells would change by as much against VASP's own.", "DD-RSH-CAM's share of exact exchange comes from the electronic permittivity in r²SCAN, and wasn't made self-consistent. Fitted to the screening in the random-phase approximation on r²SCAN's bands, its inverse range is 1.17 Å⁻¹.", "The search can still miss a lower structure. In 91 settled defects of a random sample, twelve further random starting structures at each charge that they held lowered the least energy at some Fermi level by over 0.1 eV in 11, in r²SCAN's first supercell. The median of those falls was 0.4 eV (17% of the gap), and the largest 1.9 eV. Counting unstable charges too, 27 of 424 states fell by over 0.1 eV. This record's values include no such further random structures.", "To scale any error here, 0.1 eV is 9.6% of this crystal's gap in HSE06. The tests and other runs of ours that the methods' notes cite mostly used earlier builds of the programs."], "on r²SCAN+rVV10": ["Aligned by the mean electrostatic potential, HSE06's valence-band top lies 0.17 eV below r²SCAN+rVV10's, and its conduction-band bottom 0.13 eV above r²SCAN+rVV10's, whose gap is 0.74 eV with the supercell's settings. Unless it is said below, a deep level stays put while those edges move, so its depth changes by that edge's shift.", "With r²SCAN+rVV10, VASP also relaxed the states that are stable or nearly so in a larger supercell, of 96 atoms whose images lie 14.6 Å apart, and corrected them likewise. That changed their energies by −0.05 eV at 0. In that cell they and the perfect crystal were last relaxed with four k-points in place of one, which by itself changed their energies by up to 0.04 eV. The results include those changes, while the structures are the first cell's. Any other charge takes the change of the nearest one that was repeated. Counting from the valence-band top, the first cell alone gave no level in the gap.", "The defect is neutral at every Fermi level, with no level in the gap.", "These energies put the crystal 8 meV per atom above its competing phases of other formulas, which is within the functional's error, so it is taken as level with them, which narrows the chemical potentials' range or fixes them.", "Where Sc has a partly filled d or f shell, its levels are less sure, since r²SCAN misplaces such a shell.", "With the Fermi level at the valence-band top, the formation energy is 3.31 eV at a charge of +2, 3.47 eV at −1, 5.57 eV at −2, 8.17 eV at −3 and 10.58 eV at −4. By these runs those charges are never stable, and in a larger cell the defect may not keep them.", "The chemical potentials rest on energies at 0 K in r²SCAN+rVV10, by our DFT code, of the elements, the host and any competing phases, each relaxed within its symmetry and searched for lower magnetic states in small cells. Those phases were picked from lists of known and predicted crystals by earlier calculations and learned potentials' estimates, so one may have been missed. Unmeasured cells that seem to be only the host with a little of the guest weren't counted.", "The formation energy depends only on the difference between the two chemical potentials, and other pairs may give the same."], "on HSE06": ["Our DFT code then relaxed the perfect cell and six of the defect's structures in HSE06, on the same lattice but without dispersion forces. The perfect cell's atoms hardly moved. The valence-band top and the gap of 1.04 eV are HSE06's by our DFT code for the crystal's own cell, whose atoms were relaxed likewise, but on a k-mesh and with its symmetry kept. That hardly changed the gap.", "At each structure's end our DFT code searched for a lower electronic state, with the net spin free. The atoms were held in that search, so it can miss a state that is lower only once they have moved. For the states that count it found none more than 0.03 eV lower.", "With r²SCAN+rVV10, VASP also relaxed the states that are stable or nearly so in a larger supercell, of 96 atoms whose images lie 14.6 Å apart, and corrected them likewise. That changed their energies by −0.05 eV at 0. In that cell they and the perfect crystal were last relaxed with four k-points in place of one, which by itself changed their energies by up to 0.04 eV. HSE06 wasn't run in that cell, and its energies at those charges are given the same changes. Any other charge takes the change of the nearest one that was repeated.", "The defect is neutral at every Fermi level, with no level found in the gap. No positive state was found to be stable in the gap. No negative state was found to be stable in the gap.", "Counting from the valence-band top, the study from r²SCAN+rVV10's energies, in the same gap, has no level in the gap.", "The defect's own relaxation in HSE06 gained 0.04 eV at +2, 0.00 eV at 0, 0.02 eV at −1, 0.01 eV at −2, 0.03 eV at −3 and 0.02 eV at −4.", "Where Sc has a partly filled d or f shell, its levels are less sure, since its starting structures and spins come from semilocal functionals, and a hybrid too can misplace such a shell."], "on DD-RSH-CAM": ["Our DFT code then relaxed the perfect cell and six of the defect's structures in DD-RSH-CAM, on the same lattice but without dispersion forces. The perfect cell's atoms hardly moved. The valence-band top and the gap of 1.15 eV are DD-RSH-CAM's by our DFT code for the crystal's own cell, whose atoms were relaxed likewise, but on a k-mesh and with its symmetry kept. That hardly changed the gap. DD-RSH-CAM's share of exact exchange falls from 100% at short range to 9% at long range, which is the inverse of the crystal's electronic permittivity, and is half way between at 0.4 Å.", "At each structure's end our DFT code searched for a lower electronic state, with the net spin free. The atoms were held in that search, so it can miss a state that is lower only once they have moved. For the states that count it found none more than 0.03 eV lower.", "With r²SCAN+rVV10, VASP also relaxed the states that are stable or nearly so in a larger supercell, of 96 atoms whose images lie 14.6 Å apart, and corrected them likewise. That changed their energies by −0.05 eV at 0. In that cell they and the perfect crystal were last relaxed with four k-points in place of one, which by itself changed their energies by up to 0.04 eV. DD-RSH-CAM wasn't run in that cell, and its energies at those charges are given the same changes. Any other charge takes the change of the nearest one that was repeated.", "The defect is neutral at every Fermi level, with no level found in the gap. No positive state was found to be stable in the gap. No negative state was found to be stable in the gap.", "Counting from the valence-band top, the study from r²SCAN+rVV10's energies, in HSE06's gap of 1.0 eV, has no level in the gap.", "The defect's own relaxation in DD-RSH-CAM gained 0.02 eV at +2, 0.00 eV at 0, 0.00 eV at −1, 0.01 eV at −2, 0.01 eV at −3 and 0.01 eV at −4.", "Where Sc has a partly filled d or f shell, its levels are less sure, since its starting structures and spins come from semilocal functionals, and a hybrid too can misplace such a shell."]}, "run_times": ["HSE06 single point, with a search for lower states, in our DFT code (48 atoms): 138 s on 8 vCPUs (AMD EPYC).", "HSE06 relaxation, with a search for lower states, in our DFT code, 7 runs (48 atoms): 60 to 1,680 s each on 8 vCPUs (AMD EPYC, Intel Xeon).", "HSE06 band edges of the host in our DFT code (8 atoms): 7 s on 16 vCPUs (AMD EPYC).", "HSE06 relaxation of the host's own cell in our DFT code (8 atoms): 22 s on 8 vCPUs (Intel Xeon).", "HSE06 band edges of the host in our DFT code (8 atoms): 18 s on 8 vCPUs (AMD EPYC).", "DD-RSH-CAM single point, with a search for lower states, in our DFT code (48 atoms): 179 s on 8 vCPUs (AMD EPYC).", "DD-RSH-CAM relaxation, with a search for lower states, in our DFT code, 7 runs (48 atoms): 82 to 1,180 s each on 8 vCPUs (AMD EPYC, Intel Xeon).", "DD-RSH-CAM band edges of the host in our DFT code (8 atoms): 8 s on 16 vCPUs (AMD EPYC).", "DD-RSH-CAM relaxation of the host's own cell in our DFT code (8 atoms): 57 s on 8 vCPUs (Intel Xeon).", "DD-RSH-CAM band edges of the host in our DFT code (8 atoms): 63 s on 8 vCPUs (Intel Xeon).", "HSE06 single point of a reference in our DFT code, 2 runs (1 to 2 atoms): 15 to 18 s each on 8 vCPUs (AMD EPYC).", "r²SCAN+rVV10 single point, with a search for lower states, in our DFT code, 2 runs (48 atoms): 31 to 34 s each on 8 vCPUs (AMD EPYC).", "r²SCAN+rVV10 single point of a reference in our DFT code, 2 runs (1 to 2 atoms): 3 to 8 s each on 8 vCPUs (AMD EPYC)."]}